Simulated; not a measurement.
{"formula": "Cr5Si3", "space_group": "I4/mcm", "property": "vacancy", "of": {"defect": "Cr vacancy", "site": ["Cr", "4b", 0, 0.5, 0.25], "charge": 0}, "method": {"name": "r²SCAN supercell, relaxed in a fixed cell", "program": "dft", "known_error": "In 25 pure metals the vacancy's energy was 0.3 eV from the measured one on average and up to 1.1 eV off; no alloy or metallic compound was checked, and of magnetic compounds only two oxides, whose O vacancies were 0.3 and 0.9 eV too high."}, "notes": ["It is in an antiferromagnetic supercell of 64 atoms that repeats every 9.3 Å.", "In the compound the chemical potential of Cr is at most its element's, and wherever it is lower, the vacancy costs less by as much.", "An element's sites are numbered in the order in which the structure lists them.", "The remaining notes are on the crystal's structure and ground state.", "A real form can lie above another if it is made at high pressure or temperature. DFT can also misrank two forms, as r²SCAN puts rutile above anatase, and hcp Co above bcc.", "r²SCAN puts the magnetic metals Cr, Fe and Co too low in energy beside many of their compounds, so one that has been made can seem unstable, most of all where that element is among its competing phases.", "r²SCAN can give a metal moments that are too large, or that the real one lacks, and can choose the wrong order."], "caution": "The crystal's structure or ground state is in some doubt; see the notes after the results.", "structure": {"cell": {"a": 9.172, "c": 4.637}, "sites": [["Cr", "4b", 0, 0.5, 0.25], ["Cr", "16k", 0.078, 0.2262, 0], ["Si", "4a", 0, 0, 0.25], ["Si", "8h", 0.1647, 0.6647, 0]], "relaxed_in": "r²SCAN", "starting_structure": "a measured one from the Crystallography Open Database"}, "values": {"formation_energy_with_its_atom_put_in_its_element_eV": 1.25, "the_same_with_no_atom_moved_eV": 1.57, "element_as": "antiferromagnetic bcc Cr (space group Im-3m)", "change_of_net_moment_muB": 1.9}, "ground_state": {"method": "r²SCAN", "program": "dft", "energy_above_hull_meV_per_atom": 26, "magnetic_order": "antiferromagnetic"}, "notes_on_the_results": {"notes": ["Of the sites that DFT relaxed, the cheapest is Cr1.", "Relaxing moves the nearest atoms: 2 Cr by 0.02 Å outwards on average; 4 Si by 0.18 Å inwards on average.", "A learned potential (PET-OMat) gave DFT its first guesses, and found no other low minimum by pushing the atoms around this vacancy. Also relaxed: Cr2, 0.13 eV higher (its largest move is Si's 0.15 Å); another Cr2, 0.17 eV higher (its largest move is Si's 0.24 Å). Part of that comparison is only on the relaxation's coarser k-points.", "The remaining notes are on the crystal's structure and ground state.", "The crystal lies 26 meV per atom above another structure of this formula, one built by analogy with a form of Mn₅Si₃, in space group P6_3/mcm.", "In its magnetic order, a distortion strains the crystal by up to 0.6% and shifts atoms by up to 0.04 Å, which is averaged out in the structure that is given."]}, "run_times": {"this_property": ["The learned potential PET-OMat, relaxations of a supercell with a vacancy (63 atoms, 3 defect positions): 23 s on 16 vCPUs (Intel Xeon).", "r²SCAN relaxation in a fixed cell, 4 runs (3×3×3 k-mesh, spin-polarised): from 2.8 min (64 atoms, 5 steps) to 5.1 min (63 atoms, 8 steps) on 16 vCPUs (AMD EPYC), summing to 16 min.", "r²SCAN single point, 7 runs (spin-polarised): from 10 s (16 atoms, 108 k-points) to 9.5 min (63 atoms, 240 k-points) on 16 vCPUs (AMD EPYC), summing to 28 min.", "Together these used 12 vCPU-hours.", "Its runs, timed or not, include those on the perfect crystal, but not any shared ones behind its element's energy."]}}